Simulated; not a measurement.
{"formula": "GeI2", "space_group": "P-3m1", "property": "the band gap in LAK, TASK, mTASK or HLE17, semilocal stand-ins for a hybrid", "method": {"name": "a meta-GGA made for gaps, starting from the crystal as relaxed in r²SCAN+rVV10", "program": "VASP 6.6.1", "settings": {"functional": "LAK"}, "run_in": "LAK", "in_general": "Each meta-GGA is self-consistent on the ground state's structure and magnetic order, without spin–orbit coupling. Against measured gaps, our mean signed errors for s–p semiconductors and for insulators over 4.5 eV were: TASK +0.1 and −0.5 eV, mTASK +0.4 and +0.5, LAK −0.2 and −2.4, HLE17 −0.3 and −1.7, and r²SCAN −0.6 and −2.5. All were low for oxides with empty d shells, and TASK averaged −0.7 in oxides and fluorides. VASP gives the levels, and our own scripts find the band edges. Any check in GPAW calls Libxc through a wrapper of our own for LAK and HLE17, and makes some of its PAW files afresh."}, "structure": {"cell": {"a": 4.223, "c": 6.895}, "sites": [["Ge", "1a", 0, 0, 0], ["I", "2d", "1/3", "2/3", 0.2534]], "relaxed_in": "r²SCAN+rVV10", "starting_structure": "a calculated one from the Materials Cloud three-dimensional crystals database, as copied in the data set Massive Atomic Diversity"}, "values": {"band_gap_in_LAK_in_eV": 2.3, "excess_of_the_least_direct_gap_over_the_band_gap_in_LAK_in_eV": 0.02}, "notes_on_the_results": {"notes": ["Band gap in LAK, by VASP, on the structure that r²SCAN+rVV10 gave: 2.30 eV, indirect, from a point near k = (0.06, 0.02, 0.48) to A. At their nearest, the two edges' k-points lie 0.12 Å⁻¹ apart. The least direct gap is 2.31 eV, at A. Here k is in the reciprocal axes of the conventional cell.", "Band gap in r²SCAN+rVV10 itself, by our DFT code in the ground state: 2.19 eV, indirect, from a point near k = (0.1, 0, 0.42) to A."]}, "run_times": {"this_calculation": ["VASP, LAK ground state and band-edge search (3 atoms, 144 k-points): 1.7 min on 16 vCPUs (AMD EPYC)."]}}